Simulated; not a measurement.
{"formula": "Cr5Ge3", "space_group": "I4/mcm", "property": "dilute substitutional solute", "of": {"solute": "Ir"}, "method": {"name": "r²SCAN supercell, relaxed in a fixed cell and corrected for its strain", "program": "dft", "known_error": "In pure non-magnetic metals, plain r²SCAN missed 22 measured heats of solution by 0.13 eV on average and up to 0.5, 32 changes of volume by 0.6 Å³ and up to 3.8, with transition metals' the worst, and 18 bindings with a vacancy by 0.07 eV and up to 0.2, and all three heats at saturation were 0.3 to 0.7 eV too high; no compound was checked; no magnet was checked in this functional."}, "notes": ["One atom of Ir took the place of one of Ge or Cr in an antiferromagnetic supercell of 48 atoms that repeats every 9.7 Å, and the atoms were relaxed in the fixed cell. Each of four unlike sites was calculated.", "An element's sites are numbered in the order in which the structure lists them.", "The remaining notes are on the crystal's structure and ground state.", "r²SCAN can give a metal moments that are too large, or that the real one lacks, and can choose the wrong order.", "r²SCAN's large moments on Cr made several metals' volumes over 5% too large in our tests."], "caution": "The crystal's structure or ground state is in some doubt; see the notes after the results.", "structure": {"cell": {"a": 9.737, "c": 4.964}, "sites": [["Cr", "4b", 0, 0.5, 0.25], ["Cr", "16k", 0.0761, 0.2319, 0], ["Ge", "4a", 0, 0, 0.25], ["Ge", "8h", 0.1668, 0.6668, 0]], "relaxed_in": "r²SCAN", "starting_structure": "a calculated one from the Materials Project"}, "values": {"replaces": "Ge", "site": ["Ge", "4a", 0, 0, 0.25], "heat_of_solution_from_its_element_eV": -1.17, "chemical_potential_of_the_replaced_atom_for_that_heat_from_its_element_eV": -0.03, "heat_of_solution_at_saturation_eV": -0.41, "change_of_volume_Å3_per_solute_atom": -0.3}, "ground_state": {"method": "r²SCAN", "program": "dft", "energy_above_hull_meV_per_atom": 0, "magnetic_order": "antiferromagnetic"}, "notes_on_the_results": {"notes": ["Its heat of solution on Ge1 is −1.17 eV, counted from fcc Ir (space group Fm-3m), so dissolving it gives off heat. That is for the growth of the host that favours the solute most, with a chemical potential, counted from the element at 0 K, of −0.03 eV for Ge, in equilibrium with elemental Cr. The heat would be −0.66 eV on Cr1, −0.30 eV on Cr2 and 0.18 eV on Ge2, in the growth that favours each. So those differences needn't be site preferences. The Ir prefers the site of Ge1 to that of Cr1 by 0.53 eV where the host is grown poorest in Ge, and the site of Ge1 to that of Cr1 by 0.48 eV where it is poorest in Cr. At saturation the heat on Ge1 is −0.41 eV, with chemical potentials, counted from the elements at 0 K, of −0.76 eV for Ir and −0.03 eV for Ge, in equilibrium with elemental Cr and solid Ir₄Ge₅ from the Materials Project. With little or no cost even then, it may dissolve far beyond the dilute limit, or form a compound that isn't listed.", "With the Ir on Ge1, relaxing moves the nearest atoms: 2 Ge by 0.10 Å inwards; 8 Cr by 0.03 Å outwards. The Ir stays on the site, and as nearest neighbours has 2 Ge at 2.38 Å and 8 Cr at 2.67 to 2.75 Å. By the cell's stress and the host's bulk modulus, each atom of Ir would shrink the crystal by 0.3 Å³, or 2% of a mean atom's volume. The Ir has next to no moment.", "On Cr1 the Ir would change the volume by −0.8 Å³, has a moment of 0.18 μB, and has 4 Ge at 2.56 Å and 10 Cr at 2.61 to 3.03 Å. On Cr2 it would change the volume by −1.0 Å³, has a moment of 0.21 μB, and has 6 Ge at 2.49 to 3.05 Å and 5 Cr at 2.79 to 3.01 Å. On Ge2 it would change the volume by −4.9 Å³, has next to no moment, and has 10 Cr at 2.53 to 2.82 Å.", "No site between the atoms was calculated. Each cell was relaxed again after the Ir had been pushed 0.3 Å off its place, so that no symmetry could hold it. That gained no more than 0.02 eV. A lower form may still have been missed. Zero-point motion and the entropy of vibrations are left out.", "The remaining notes are on the crystal's structure and ground state.", "In its magnetic order, a distortion shifts atoms by up to 0.08 Å, which is averaged out in the structure that is given."]}, "run_times": {"this_property": ["Choice of a supercell: 2 s on 16 vCPUs (AMD EPYC).", "r²SCAN single point (16 atoms, 600 k-points, spin-polarised): 3.6 min on 16 vCPUs (AMD EPYC).", "r²SCAN single point, 14 runs (spin-polarised): from 36 s (48 atoms, 3×3×3 k-mesh) to 9.9 min (48 atoms, 200 k-points) on 16 vCPUs (AMD EPYC), summing to 36 min.", "r²SCAN relaxation in a fixed cell, 12 runs (48 atoms, 3×3×3 k-mesh, spin-polarised): from 46 s (5 steps) to 3.2 min (6 steps) on 16 vCPUs (AMD EPYC), summing to 25 min.", "Together these used 17 vCPU-hours.", "Its runs, timed or not, include those on the perfect crystal, but not any shared ones behind its elements' energies and its competing phases."]}}